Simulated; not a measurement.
{"formula": "Li3Mn2US6", "space_group": "C2/m", "property": "orbital make-up of the electronic states", "method": {"name": "r²SCAN, with Löwdin's projections of the states", "program": "our DFT code", "known_error": "In our tests on 61 crystals, our DFT code and VASP agreed within 0.05 eV on a centre and 1 point on a share nine times in ten, but another choice of orbitals often changes a share by 10 to 60% of itself, and typically moves a centre by 0.1 eV, or by 0.3 for an early metal's d and 0.7 for a metal's p."}, "notes": ["Our DFT code projects the states on free atoms' orbitals, made orthogonal by Löwdin's method, and our own script averages over energy, so counts and shares are approximate.", "A shell's centre is the mean energy of the middle 80% of its filled states, over all its element's atoms, and its marks are the means around their 10% and 90% points. Its count includes its share of the bonds, so a formally empty shell has one too.", "Energies are from the valence-band top, and states are counted down to −12 eV, or −17 for U 6d and S 3p. A shell may have gaps between its marks, so its centre is a mean and needn't be a level. Weight in a distant band can pull a mark far out, and the centre too.", "In reality the 5f states of U are much changed by spin–orbit coupling and by correlation, which are left out, so their figures are only a rough guide.", "The shares of the highest filled and the lowest empty state are means over any states that are degenerate with them. Those within 0.3 eV can differ, since a flatter band nearby can outweigh that state.", "The rest of the states lies in shells that aren't named, such as most elements' outer s, or in no orbital, as between the atoms. Most metals' empty p shells aren't projected on, so their neighbours' counts and shares take in part of that weight.", "The d shell of U is wide enough to take in part of the neighbours' states, so its weight in the filled states can be too high.", "The remaining notes are on the crystal's structure and ground state.", "A partly filled 5f shell has several states in r²SCAN, and a calculation can end in one that is up to 0.1 eV per atom above the lowest, with another gap and another ranking of the magnetic orders.", "The ground state's moments on uranium are the spins alone, without the orbital moments that spin–orbit coupling brings. The real moments on uranium, and their order, may be quite different, or they may vanish.", "r²SCAN puts the filled 5f levels of uranium too high and the empty ones too low, so the real gap may be much wider than r²SCAN's.", "With spin–orbit coupling a gap in r²SCAN is usually too narrow, so it needn't be nearer the real one than the gap without.", "r²SCAN can choose the wrong magnetic order, or give one to a crystal that really has none."], "caution": "The crystal's structure or ground state is in some doubt; see the notes after the results.", "values": {"filled_shells": {"Mn 3d": {"electrons_per_atom": 5.3, "centre_eV": -2.75, "lower_mark_eV": -4.1, "upper_mark_eV": -0.8}, "U 6d": {"electrons_per_atom": 2.7, "centre_eV": null, "lower_mark_eV": null, "upper_mark_eV": -2.2}, "U 5f": {"electrons_per_atom": 2.9, "centre_eV": -1.19, "lower_mark_eV": -2.9, "upper_mark_eV": -0.3}, "S 3p": {"electrons_per_atom": 4.8, "centre_eV": -2.79, "lower_mark_eV": -4.5, "upper_mark_eV": -1.1}}, "shares_within_0.3_eV_of_the_valence_band_top_percent": {"S 3p": 55, "Mn 3d": 30, "U 5f": 10, "U 6d": 2, "the rest": 3}, "shares_within_0.3_eV_of_the_conduction_band_bottom_percent": {"U 5f": 71, "S 3p": 18, "Mn 3d": 6, "U 6d": 1, "the rest": 5}, "shares_of_the_highest_filled_state_percent": {"S 3p": 63, "Mn 3d": 28, "U 5f": 4, "U 6d": 2, "the rest": 3}, "shares_of_the_lowest_empty_state_percent": {"U 5f": 63, "S 3p": 24, "Mn 3d": 7, "U 6d": 1, "the rest": 6}}, "structure": {"cell": {"a": 6.407, "b": 11.097, "c": 6.486, "beta": 109.18}, "sites": [["Li", "2a", 0, 0, 0], ["Li", "4g", 0, 0.3336, 0], ["Mn", "4h", 0, 0.1669, 0.5], ["U", "2d", 0, 0.5, 0.5], ["S", "4i", 0.2438, 0, 0.7417], ["S", "8j", 0.2489, 0.3317, 0.7431]], "relaxed_in": "r²SCAN", "starting_structure": "a calculated one from the Alexandria database"}, "ground_state": {"method": "r²SCAN", "program": "our DFT code", "energy_above_hull_meV_per_atom": 0, "magnetic_order": "antiferromagnetic", "kind_of_order_is_decided_in_this_method": false}, "notes_on_the_results": {"notes": ["Part of U 6d lies far down, among the s bands, which pull its lower mark down to −12.7 eV, and can pull its centre too, which comes out at −5.38 eV, so neither is given as a value.", "The remaining notes are on the crystal's structure and ground state.", "The magnetic order is undecided, since the lowest states are too close to rank with confidence.", "The gap depends on the order: in r²SCAN and on the same k-points, another state, with a net moment of 1.0 μB per formula unit, has a gap that is 0.13 eV narrower."]}, "run_times": {"this_property": ["Our DFT code, r²SCAN single point with density of states (24 atoms, 75 k-points, 500-point k-mesh for the density of states, spin-polarised): 3.9 min on 16 vCPUs (Intel Xeon)."]}}